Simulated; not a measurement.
{"formula": "Zr3Cu4Si2", "space_group": "P-62m", "property": "optical response and colour of a metal", "method": {"name": "r²SCAN", "program": "dft", "known_error": "In our tests on 21 metals, its reflectance near 633 nm missed the measured one by 4 percentage points in the median, but by 19 to 28 in copper, TiN and AuAl₂, and in an earlier test by 38 in VN."}, "notes": ["The spectrum is that of independent particles, without local fields or spin–orbit coupling. The free electrons' damping isn't calculated, but taken as 0.1 eV. The transitions between bands are smeared by 0.1 eV, and their lifetimes, which would smooth peaks and dips, are left out.", "A reflectance is a flat surface's at normal incidence, and the colour is that of its mirror reflection in daylight. They and ε are means over polarisations. The film is free-standing and has that mean ε, and the sunlight is AM1.5G. The sphere is far smaller than the wavelength, and a value for a range is a mean over photon energy. The dip is the lowest clear local minimum from 390 to 750 nm, and its place is only rough.", "r²SCAN puts the filled d bands of Cu too high, so any transitions from them begin too low, in a true metal by some tenths of an eV.", "The lowest plasmon is taken as the first energy at which ε₁ rises through zero with an ε₂ under 2, or under 5 if that zero is sharp. The strongest peak of energy loss can lie far higher. Over 8 eV ε₁ often grazes zero, so the plasmon can be many eV wide, and another zero could have counted. Its energy hasn't been tested against measurement."], "structure": {"cell": {"a": 6.333, "c": 3.987}, "sites": [["Zr", "3f", 0.4101, 0, 0], ["Cu", "1a", 0, 0, 0], ["Cu", "3g", 0.7539, 0, 0.5], ["Si", "2d", "1/3", "2/3", 0.5]], "relaxed_in": "r²SCAN", "starting_structure": "a measured one from the Crystallography Open Database"}, "values": {"unscreened_plasma_energy_of_free_electrons_eV": 2.12, "least_unscreened_plasma_energy_over_polarisations_eV": 2.01, "polarisation_of_plasmon_and_onset": "along c", "lowest_plasmon_eV": 16.36, "interband_onset_eV": null, "reflectance_percent": {"450 nm": 52, "550 nm": 51, "633 nm": 53, "650 nm": 53}, "permittivity_at_633_nm": {"ε1": 7.6, "ε2": 24}, "dip_in_reflectance": {"wavelength_nm": 560, "reflectance_percent": 51}, "interband_ε2": {"0.5 eV": 41, "0.75 eV": 28, "1 eV": 26, "1.25 eV": 24, "1.5 eV": 24, "2 eV": 23, "3 eV": 14, "5 eV": 10}, "colour_CIELAB": {"L*": 78, "a*": -1, "b*": 0, "C*": 1}, "sunlight_absorbed_by_an_opaque_piece_percent": 47, "daylight_through_a_10_nm_film_percent": 19, "width_of_hyperbolic_range_eV": 0.0, "absorption_of_a_small_sphere_in_water_um2_per_um3": {"400 to 700 nm": 13, "700 to 1350 nm": 4.4}, "mean_interband_ε2_from_800_to_2500_nm": 28}, "ground_state": {"method": "r²SCAN", "program": "dft", "energy_above_hull_meV_per_atom": 0, "magnetic_order": "none"}, "notes_on_the_results": {"notes": ["The free electrons' plasma energy is 2.12 eV (2.0 across c and 2.3 along c). The plasmon is given for light polarised along c, where the crystal conducts best. That polarisation's ε₁ first rises through zero at 1.18 eV, but with an ε₂ of 17 that is too damped to count as a plasmon. The lowest zero that is sharp, or has little loss, is the plasmon at 16.36 eV.", "Up to 8 eV, the mean ε₂ of the transitions between bands has a local peak of 12 at 4.3 eV. For light polarised along c, the ε₂ of the transitions between bands is already over 1 at 0.3 eV, the lowest energy that is looked at, so no onset is given. A clear window, in which it stays under 1 just above the plasmon, is looked for only where the plasmon lies under 5 eV.", "At 633 nm, depending on the polarisation, it reflects 54% across c and 50% along c, a contrast of 5 points by the unrounded values.", "The absorption of a small sphere of it in water has no strong, clear peak between 0.5 and 5 eV, but rises to 46 μm² per μm³ by 5 eV. The sphere's plasmon needs ε₁ near −3.5 and a small ε₂.", "From 2.47 eV to 3.81 eV, ε₁ is negative for one polarisation and positive for another, and that is the widest of several such stretches. But to count as hyperbolic it has to be larger in size than ε₂ in both, and no such range is 0.05 eV wide. Within that stretch it comes nearest at 3.12 eV, where ε is −3.7 + 14i across c and 4.2 + 10i along c."]}, "run_times": {"this_property": ["r²SCAN single point with independent-particle optics (9 atoms, 539 k-points, 58 empty bands): 26 min on 4 vCPUs (AMD EPYC)."]}}